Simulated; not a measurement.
{"property": "formation energy and charge levels of a defect in a 2D semiconductor or insulator", "host": "monolayer HfSe₂ (1T)", "formula": "HfSe2", "defect": "Ga on a site of Se", "symbol": "Ga_Se", "series": ["Atoms on a site of Se, in monolayer HfSe₂, with what is put in changing", "Monolayers with Ga on the site of an anion, with the host changing"], "method": "Plane-wave PAW DFT in our DFT code, on a free-standing monolayer that repeats only in its plane, with no symmetry and no vibrations. r²SCAN+rVV10 made 81 rough relaxations in a cell of 36 sites at one k-point, from different sites, remade bonds, random moves and net spins, and from the lowest neutral shapes among 120 relaxations in a learned potential. The search had no starts from the learned potential PET-MAD. In 3,051 other cases its starts gave a neutral form over 0.1 eV (4% of a typical gap) below the other first starts' in 1.0%, and such a form of another defect in 2.4%. That test covered only neutral states. r²SCAN+rVV10 relaxed the lowest few at each charge in the main cell of 108 sites at Γ, and HSE06, which has no dispersion here, relaxed the lowest few of those, and each charge's shape at the next. r²SCAN+rVV10 also tried HSE06's lowest. rev-vdW-DF2 relaxed only r²SCAN+rVV10's lowest, or failing that HSE06's. Each of these three functionals has its own lattice, which is held. Forces were brought under 0.025 eV/Å. The charges from −2 to +2 were tried. The screened hybrid is a single point on HSE06's structure. It is r²SCAN with a share of exact exchange that follows the sheet's calculated screening, from 8% at short range to 100% at long range. Spin–orbit coupling is only in the values that name it, which are single points with any moment along the normal. Each listed charge's lowest state in the main cell was tested by our DFT code's search for lower electronic states. A charged cell is corrected to a lone defect by our own form of the dielectric-slab correction (after Komsa and others, Phys. Rev. X 4, 031044), with r²SCAN+rVV10's static polarisabilities and the far atoms' potentials.", "lab_check_and_known_error": "This kind missed its lab check for levels, sites and ionisation energies, and passed it for the type of doping. The levels were measured by tunnelling in Mo and W dichalcogenides on substrates, while these sheets are free, and are themselves uncertain by 0.1 to 0.35 eV. With spin–orbit shifts added, HSE06's one-electron levels missed 21 measured depths by 0.30 eV on average (14% of the gap, against a mark of 10%), mostly by being shallower, and ordered 87% of clearly different pairs rightly. Its charge transition levels missed 12 by 0.29 eV (15%), the screened hybrid's by 0.27 (14%), and both ordered only 55% rightly. HSE06 had the measured type of doping in 24 of 26 cases, and the site, shape or spin in 10 of 14, some of them measured on thicker crystals, and two hosts' ionisation energies missed by 3% on average. Before doubtful measurements were set aside those were 25 of 29, 10 of 15 and, for three hosts, 6%. No formation energy was checked against a measurement. In r²SCAN+rVV10, and mostly in Mo and W dichalcogenides, a cell about twice as large moved formation energies and levels by 0.02 eV on average (under 1% of the mean energy or gap), though a shallow carrier's can move by 0.2. In that functional VASP repeated 49 formation energies to 0.02 eV on average (0.7% of their mean size), and 99 levels to under 0.01 eV (0.3% of the gap). In 59 cases from across this kind, a search with three times the starts found an HSE06 state that was over 0.1 eV lower (4% of a typical gap) at 10 of 195 charges, by up to 0.85 eV, though at none in a Mo or W dichalcogenide.", "definitions": "A defect counts as named while its guests stay near their sites and no other atom leaves its own by most of a bond. Other defects of the same atoms, such as swaps, weren't searched in full. Charge transition levels are thermodynamic, between the lowest shapes and spins found at each charge, and include the weakly screened energy of charging a sheet in vacuum. Of the band gaps, only the screened hybrid's and G₀W₀'s have that energy too, so a level just beyond another method's edge (a negative depth) can be inside a free sheet's gap. The screened hybrid's depths can be a few tenths of an eV too large, as its gap is mostly wider than G₀W₀'s and lacks spin–orbit coupling. A substrate or a dielectric would narrow the gap, and make donors and acceptors shallower. A carrier spreads over the cell if its mean weight on the outer half of the atoms is over 60% of that on all. A charge that is only such a carrier isn't counted, and a method that doesn't hold a charge has no value for its levels. A defect that is positive at mid-gap acts as a donor, and one that is negative as an acceptor, while a neutral one may still be a deep trap. There two charges are given where a level lies within 0.1 eV, and a neutral defect's spread carrier counts as given up. The screening length is 2π times the in-plane polarisability. One-electron levels are Kohn–Sham eigenvalues above that method's valence band, aligned by the far atoms with no charge correction. They're among the ten bands on either side of the last filled one, less those that spread over the cell. Without spin or spin–orbit coupling each holds two electrons. HSE06's solid reservoirs have r²SCAN+rVV10's cells, which are scaled to its own minimum unless they hold layers, chains or molecules. In a limit that is rich in one of the host's elements, the monolayer sets the other's, and no further compound is considered. A method in which the monolayer is unstable against its elements has no such limits. Heights count from the bent sheet, and nearest atoms are in Å from the defect's middle, with z along the normal. Moments are Hirshfeld's. A small v is a vacancy.", "notes": ["Ga_Se(+1) is counted, in r²SCAN+rVV10 and the runs that start from it, with a net spin of 2 μB and another shape. There: One Ga lies 0.66 Å outwards and 1.09 Å sideways from a site of Se, with 2 Se at 2.81 Å and 2 Hf at 3.19 Å. From it, that site's other neighbours are 1 Hf at 4.24 Å. The sheet bends by 0.3 Å across the cell.", "Ga_Se(+1) ended with other moments in r²SCAN+rVV10 with spin–orbit coupling than it started with.", "Ga_Se(0) is counted, in r²SCAN+rVV10 and the runs that start from it, with a net spin of 3 μB (but nearer 1 with spin–orbit coupling, where it's free) and another shape. There: One Ga lies 0.64 Å outwards and 1.09 Å sideways from a site of Se, with 2 Se at 2.81 Å and 2 Hf at 3.17 Å. From it, that site's other neighbours are 1 Hf at 4.23 Å. The sheet bends by 0.3 Å across the cell.", "Ga_Se(0) ended with other moments in r²SCAN+rVV10 with spin–orbit coupling than it started with.", "At the charge -2, HSE06 didn't hold a further electron at the defect.", "The charge +3 wasn't tried, and may be stable too."], "host_values": {"lattice_constants_Å": {"HSE06": [3.771], "r²SCAN+rVV10": [3.755], "rev-vdW-DF2": [3.75]}, "bonds_in_HSE06_Å": {"Hf–Se": [2.68]}, "band_gap_eV": {"HSE06": 1.36, "screened hybrid": 2.06, "r²SCAN+rVV10": 0.95, "rev-vdW-DF2": 0.57, "r²SCAN+rVV10 with spin–orbit coupling": 0.78, "G₀W₀ from r²SCAN, on HSE06's structure": 2.03}, "valence_band_from_the_vacuum_eV": {"HSE06": -6.14, "screened hybrid": -6.49, "r²SCAN+rVV10": -5.9, "rev-vdW-DF2": -5.69, "r²SCAN+rVV10 with spin–orbit coupling": -5.71}, "static_screening_length_in_r²SCAN+rVV10_Å": 133.8, "formation_energy_eV_per_formula_unit": {"HSE06": -4.65, "r²SCAN+rVV10": -4.4, "rev-vdW-DF2": -3.82}}, "formation_energy_when_neutral_eV": {"caution": "Some of these results are doubtful; see the notes after them.", "from solid Ga (Cmce) and solid Se (P3_121)": {"HSE06": 4.2, "r²SCAN+rVV10": 4.19, "rev-vdW-DF2": 3.25}, "on the two limits": "They are lower bounds, since a guest's own compounds with the host's elements may form first, which can raise them by several eV.", "Hf-rich, with Ga from solid Ga (Cmce)": {"HSE06": 1.88, "r²SCAN+rVV10": 1.98, "rev-vdW-DF2": 1.33}, "Se-rich, with Ga from solid Ga (Cmce)": {"HSE06": 4.2, "r²SCAN+rVV10": 4.19, "rev-vdW-DF2": 3.25}, "notes_on_the_results": {"caution": ["A carrier spreads over the cell, so this value depends on the cell's size. In r²SCAN+rVV10 it moves by +0.29 eV from Γ to the zone's boundary. At the charge 0, r²SCAN+rVV10 has another shape or spin than HSE06, and rev-vdW-DF2 starts from that."]}}, "charge_with_the_Fermi_level_at_mid_gap": {"HSE06": "+2 or +1", "screened hybrid": "+2 or +1", "r²SCAN+rVV10": "+2 or +1", "rev-vdW-DF2": "+1"}, "charges_stable_within_the_gap": {"HSE06": [2, 1, 0], "screened hybrid": [2, 1, 0, -1]}, "charge_transition_levels": [{"transition": "(+2/+1)", "caution": "Some of these results are doubtful; see the notes after them.", "from_the_vacuum_eV": {"HSE06": -5.4, "screened hybrid": -5.4, "r²SCAN+rVV10": -5.42, "rev-vdW-DF2": -5.61, "r²SCAN+rVV10 with spin–orbit coupling": -5.41}, "above_the_valence_band_eV": {"HSE06": 0.73, "screened hybrid": 1.1, "r²SCAN+rVV10": 0.48, "rev-vdW-DF2": 0.08, "r²SCAN+rVV10 with spin–orbit coupling": 0.31}, "below_the_conduction_band_eV": {"HSE06": 0.63, "screened hybrid": 0.96, "r²SCAN+rVV10": 0.48, "rev-vdW-DF2": 0.48, "r²SCAN+rVV10 with spin–orbit coupling": 0.48}, "notes_on_the_results": {"caution": ["In r²SCAN+rVV10, rev-vdW-DF2 and r²SCAN+rVV10 with spin–orbit coupling a carrier spreads over the cell, unlike in HSE06. At the charge +1, r²SCAN+rVV10 has another shape or spin than HSE06, and rev-vdW-DF2 starts from that."]}}, {"transition": "(+1/0)", "caution": "Some of these results are doubtful; see the notes after them.", "from_the_vacuum_eV": {"HSE06": -4.98, "screened hybrid": -4.98, "r²SCAN+rVV10": -5.14, "rev-vdW-DF2": -5.31, "r²SCAN+rVV10 with spin–orbit coupling": -5.11}, "above_the_valence_band_eV": {"HSE06": 1.16, "screened hybrid": 1.52, "r²SCAN+rVV10": 0.75, "rev-vdW-DF2": 0.39, "r²SCAN+rVV10 with spin–orbit coupling": 0.6}, "below_the_conduction_band_eV": {"HSE06": 0.2, "screened hybrid": 0.54, "r²SCAN+rVV10": 0.2, "rev-vdW-DF2": 0.18, "r²SCAN+rVV10 with spin–orbit coupling": 0.18}, "notes_on_the_results": {"caution": ["A carrier spreads over the cell, so this is a shallow, band-like level whose depth is mostly set by the cell's size, above all in the screened hybrid. In r²SCAN+rVV10 it moves by +0.03 eV from Γ to the zone's boundary. At the charge +1, r²SCAN+rVV10 has another shape or spin than HSE06, and rev-vdW-DF2 starts from that. At the charge 0, r²SCAN+rVV10 has another shape or spin than HSE06, and rev-vdW-DF2 starts from that."]}}, {"transition": "(0/-1)", "caution": "Some of these results are doubtful; see the notes after them.", "from_the_vacuum_eV": {"HSE06": -4.43, "screened hybrid": -4.7}, "above_the_valence_band_eV": {"HSE06": 1.7, "screened hybrid": 1.79}, "below_the_conduction_band_eV": {"HSE06": -0.34, "screened hybrid": 0.26}, "notes_on_the_results": {"caution": ["A carrier spreads over the cell at one of the two charges, so this value depends on the cell's size. At the charge 0, r²SCAN+rVV10 has another shape or spin than HSE06, and rev-vdW-DF2 starts from that. At the charge -1 the carrier is lower when spread over the cell in HSE06, where a higher state that holds it is counted."]}}], "agreement_of_the_methods": "HSE06, r²SCAN+rVV10 and rev-vdW-DF2 agree on the sign of the formation energy from the elements, and span 0.95 eV, or 23% of the largest. HSE06, screened hybrid, r²SCAN+rVV10 and rev-vdW-DF2 agree on its charge at mid-gap, though a level lies close to there. From the vacuum, the 4 functionals' (+2/+1) levels span 0.21 eV, or 15% of HSE06's gap. From the vacuum, the 4 functionals' (+1/0) levels span 0.33 eV, or 24% of HSE06's gap. From the vacuum, the 2 functionals' (0/-1) levels span 0.27 eV, or 20% of HSE06's gap.", "states": [{"charge": 2, "method": "HSE06", "net_spin_μB": 1, "structure": "One Ga lies 0.91 Å outwards and 1.08 Å sideways from a site of Se, with 2 Se at 2.90 Å and 2 Hf at 3.41 Å. From it, that site's other neighbours are 1 Hf at 4.39 Å. The sheet bends by 0.3 Å across the cell.", "largest_moments_μB": ["Ga 0.40", "Hf 0.16", "Hf 0.16", "Hf 0.07"], "Bader_charges_e": ["Ga +0.33"], "one_electron_levels_in_the_gap_eV": {"HSE06": ["0.45: up, filled, 39% on Ga, 35% on Hf, 26% on Se"], "r²SCAN+rVV10 with spin–orbit coupling": ["0.14: filled"]}, "charge_correction_eV": 1.82, "nearest_atoms": ["Ga 0.47 -0.27 2.22", "Se 3.17 0.27 1.31", "Se 1.35 -2.88 1.32", "Hf -0.46 -2.09 -0.50", "Hf -2.57 1.48 -0.42", "Hf 1.58 1.44 -0.51", "Se -2.23 -2.88 1.32", "Se 1.38 3.36 1.30", "Se -4.11 0.30 1.34", "Se -2.32 3.41 1.34", "Se -2.35 -0.79 -1.78", "Se -0.49 2.42 -1.78", "Se 1.45 -0.84 -1.85", "Hf 3.33 -1.93 -0.25"]}, {"charge": 1, "method": "HSE06", "net_spin_μB": 0, "structure": "One Ga lies 1.04 Å outwards and 1.05 Å sideways from a site of Se, with 2 Se at 2.93 Å and 2 Hf at 3.44 Å. From it, that site's other neighbours are 1 Hf at 4.29 Å. The sheet bends by 0.3 Å across the cell.", "Bader_charges_e": ["Ga +0.26"], "one_electron_levels_in_the_gap_eV": {"HSE06": ["0.85: filled, 46% on Hf, 31% on Ga, 23% on Se"], "r²SCAN+rVV10 with spin–orbit coupling": ["0.11: filled"]}, "charge_correction_eV": 0.46, "nearest_atoms": ["Ga 0.45 -0.26 2.35", "Se 1.35 -2.85 1.31", "Se 3.15 0.26 1.31", "Hf -2.44 1.41 -0.34", "Hf 1.47 1.36 -0.51", "Hf -0.45 -1.95 -0.51", "Se 1.38 3.34 1.30", "Se -2.20 -2.86 1.30", "Se -2.27 3.40 1.38", "Se -4.08 0.27 1.38", "Se -0.50 2.47 -1.83", "Se -2.39 -0.80 -1.83"], "next_states_found": [{"higher_by_eV": {"HSE06": 0.11}, "net_spin_μB": 2, "structure": "One Ga lies 0.81 Å outwards and 1.07 Å sideways from a site of Se, with 2 Se at 2.88 Å and 2 Hf at 3.33 Å. From it, that site's other neighbours are 1 Hf at 4.32 Å. The sheet bends by 0.3 Å across the cell."}]}, {"charge": 0, "method": "HSE06", "net_spin_μB": 1, "structure": "One Ga lies 1.02 Å outwards and 1.03 Å sideways from a site of Se, with 2 Se at 2.93 Å and 2 Hf at 3.41 Å. From it, that site's other neighbours are 1 Hf at 4.26 Å. The sheet bends by 0.3 Å across the cell.", "Bader_charges_e": ["Ga +0.21"], "electrons_spread_over_the_cell": 1, "one_electron_levels_in_the_gap_eV": {"HSE06": ["0.81: up, filled, 46% on Hf, 32% on Ga, 22% on Se", "0.81: down, filled, 45% on Hf, 32% on Ga, 22% on Se"], "r²SCAN+rVV10 with spin–orbit coupling": ["0.07: filled"]}, "nearest_atoms": ["Ga 0.00 0.52 2.33", "Se -1.80 2.60 1.31", "Se 1.80 2.60 1.32", "Hf -0.01 -2.81 -0.34", "Hf -1.91 0.60 -0.50", "Hf 1.91 0.60 -0.50", "Se 3.58 -0.47 1.30", "Se -3.58 -0.47 1.30", "Se -1.81 -3.66 1.39", "Se 1.81 -3.67 1.38", "Se 1.88 -1.66 -1.83", "Se -1.89 -1.66 -1.82"], "next_states_found": [{"higher_by_eV": {"HSE06": 0.08}, "net_spin_μB": 3, "structure": "One Ga lies 0.76 Å outwards and 1.07 Å sideways from a site of Se, with 2 Se at 2.87 Å and 2 Hf at 3.28 Å. From it, that site's other neighbours are 1 Hf at 4.29 Å. The sheet bends by 0.2 Å across the cell."}, {"higher_by_eV": {"HSE06": 0.27}, "net_spin_μB": 3, "structure": "One Ga lies 0.19 Å outwards from a site of Se, with 3 Hf at 2.86 Å."}]}, {"charge": -1, "method": "HSE06", "net_spin_μB": 2, "structure": "One Ga lies 0.27 Å outwards from a site of Se, with 3 Hf at 2.81 Å.", "largest_moments_μB": ["Ga 0.78", "Hf 0.27", "Hf 0.27", "Hf 0.26"], "Bader_charges_e": ["Ga -0.53"], "one_electron_levels_in_the_gap_eV": {"HSE06": ["0.60: up, filled, 36% on Ga, 35% on Hf, 29% on Se", "0.63 (×2): up, filled, 38% on Se, 35% on Hf, 27% on Ga", "0.96: down, filled, 50% on Hf, 31% on Se, 19% on Ga"]}, "charge_correction_eV": 0.43, "nearest_atoms": ["Ga 0.00 0.00 1.79", "Hf 0.00 -2.10 -0.06", "Hf 1.82 1.05 -0.06", "Hf -1.82 1.05 -0.06", "Se 3.73 0.00 1.54", "Se 1.87 3.23 1.54", "Se -3.73 0.00 1.54", "Se -1.87 3.24 1.54", "Se 1.87 -3.23 1.54", "Se -1.87 -3.23 1.54", "Se 1.93 -1.11 -1.62", "Se -1.93 -1.11 -1.62", "Se 0.00 2.23 -1.62"], "next_states_found": [{"higher_by_eV": {"HSE06": 0.12}, "net_spin_μB": 0, "structure": "One Ga lies 0.27 Å outwards from a site of Se, with 3 Hf at 2.74 and 2.83 (×2) Å."}]}], "lowest_neutral_shapes_of_the_search": [{"method": "r²SCAN+rVV10, roughly, in the small cell", "above_the_lowest_eV": 0.0, "net_spin_μB": 3, "structure": "One Ga lies 0.22 Å outwards from a site of Se, with 3 Hf at 2.88 Å."}, {"method": "r²SCAN+rVV10, roughly, in the small cell", "above_the_lowest_eV": 0.16, "net_spin_μB": 1, "structure": "One Ga lies 0.90 Å outwards and 1.14 Å sideways from a site of Se, with 2 Se at 2.82 and 2.86 Å and 2 Hf at 3.28 Å. From it, that site's other neighbours are 1 Hf at 4.26 Å."}, {"method": "r²SCAN+rVV10, roughly, in the small cell", "above_the_lowest_eV": 0.21, "net_spin_μB": 1, "structure": "One Ga lies 0.89 Å outwards and 0.87 Å sideways from a site of Se, with 1 Hf at 3.13 Å. From it, that site's other neighbours are 2 Hf at 3.68 and 3.72 Å."}, {"method": "r²SCAN+rVV10, roughly, in the small cell", "above_the_lowest_eV": 0.23, "net_spin_μB": 3, "structure": "One Ga lies 0.60 Å outwards and 1.07 Å sideways from a site of Se, with 2 Se at 2.86 Å and 2 Hf at 3.09 and 3.14 Å. From it, that site's other neighbours are 1 Hf at 4.18 Å."}], "run_times": ["r²SCAN+rVV10 single point in our DFT code (36 atoms): 17 s on 4 vCPUs (AMD EPYC).", "r²SCAN+rVV10 rough relaxations of the search, up to eight in turn, in our DFT code, 21 runs (36 atoms): 80 to 5,809 s each on 4 vCPUs (AMD EPYC 9755).", "relaxations with a learned potential, and not DFT (36 atoms): 4 s on one shared H100.", "r²SCAN+rVV10 single point in our DFT code, 5 runs (108 atoms): 53 to 703 s each on 16 vCPUs (AMD EPYC, AMD EPYC 9755).", "r²SCAN+rVV10 relaxation in our DFT code, 16 runs (108 atoms): 251 to 8,103 s each on 16 vCPUs (AMD EPYC 9755, Intel Xeon Platinum 8488C).", "HSE06 single point in our DFT code (108 atoms): 14 s on one H200.", "HSE06 relaxation in our DFT code, 14 runs (108 atoms): 17 to 144 s each on one H100.", "HSE06 search for a lower electronic state in our DFT code, 5 runs (108 atoms): 47 to 105 s each on one H100.", "r²SCAN+rVV10 search for a lower electronic state in our DFT code, 5 runs (108 atoms): 681 to 1,400 s each on 16 vCPUs (AMD EPYC 9755, Intel Xeon Platinum 8488C).", "screened hybrid single point in our DFT code (108 atoms): 35 s on one H200.", "screened hybrid single point with a search for a lower electronic state in our DFT code, 4 runs (108 atoms): 66 to 291 s each on one H100.", "rev-vdW-DF2 single point in our DFT code (108 atoms): 38 s on 16 vCPUs (AMD EPYC).", "rev-vdW-DF2 relaxation with a search for a lower electronic state in our DFT code, 4 runs (108 atoms): 450 to 564 s each on 16 vCPUs (AMD EPYC 9755, Intel Xeon 6975P-C).", "r²SCAN+rVV10 spin–orbit single point in our DFT code (108 atoms): 21 s on one H100.", "r²SCAN+rVV10 spin–orbit single point with a search for a lower electronic state in our DFT code, 3 runs (108 atoms): 55 to 74 s each on one H100."]}